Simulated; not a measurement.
{"formula": "C5H7N3", "space_group": "P2_12_12_1", "property": "electric field gradients and quadrupole couplings", "method": {"name": "r²SCAN+rVV10", "program": "dft", "known_error": "In our tests on 74 crystals, 83 quadrupole couplings of various elements lay typically 10% from the measured ones, and within 25% four times in five, though small ones can be far off."}, "notes": ["The gradients are for atoms at rest. Vzz is the tensor's principal value of largest size. A coupling is the size of eQVzz/h, for the isotope's tabulated quadrupole moment Q (Stone, IAEA, INDC(NDS)-0833, 2021). A site's number counts its element's sites in the structure's order.", "Our tests had no ²H, and no ¹⁴N in a molecule. Where water or a CH₃, NH₃ or NH₄ group turns, a measured coupling is an average, and can be far smaller.", "The remaining notes are on the crystal's structure and ground state.", "In a crystal of molecules, the gap in r²SCAN+rVV10 was typically 35 to 45% narrower than by G₀W₀ in our tests."], "caution": "Some of these results are doubtful; see the notes after them.", "values": {"sites": {"C1": {"Vzz_1e21_V_per_m2": -2.68, "asymmetry": 0.96}, "C2": {"Vzz_1e21_V_per_m2": 2.28, "asymmetry": 0.76}, "C3": {"Vzz_1e21_V_per_m2": 1.83, "asymmetry": 0.37}, "C4": {"Vzz_1e21_V_per_m2": 1.75, "asymmetry": 0.83}, "C5": {"Vzz_1e21_V_per_m2": -2.21, "asymmetry": 0.31}, "H1": {"Vzz_1e21_V_per_m2": 3.61, "asymmetry": 0.17, "isotope": "2H", "quadrupole_coupling_size_MHz": 0.249, "highest_NQR_line_MHz": 0.197}, "H2": {"Vzz_1e21_V_per_m2": 2.77, "asymmetry": 0.11, "isotope": "2H", "quadrupole_coupling_size_MHz": 0.192, "highest_NQR_line_MHz": 0.149}, "H3": {"Vzz_1e21_V_per_m2": 3.4, "asymmetry": 0.2, "isotope": "2H", "quadrupole_coupling_size_MHz": 0.235, "highest_NQR_line_MHz": 0.188}, "H4": {"Vzz_1e21_V_per_m2": 3.23, "asymmetry": 0.22, "isotope": "2H", "quadrupole_coupling_size_MHz": 0.223, "highest_NQR_line_MHz": 0.18}, "H5": {"Vzz_1e21_V_per_m2": 3.24, "asymmetry": 0.19, "isotope": "2H", "quadrupole_coupling_size_MHz": 0.224, "highest_NQR_line_MHz": 0.179}, "H6": {"Vzz_1e21_V_per_m2": 2.77, "asymmetry": 0.1, "isotope": "2H", "quadrupole_coupling_size_MHz": 0.191, "highest_NQR_line_MHz": 0.148}, "H7": {"Vzz_1e21_V_per_m2": 2.87, "asymmetry": 0.08, "isotope": "2H", "quadrupole_coupling_size_MHz": 0.198, "highest_NQR_line_MHz": 0.153}, "N1": {"Vzz_1e21_V_per_m2": -7.84, "asymmetry": 0.32, "Vzz_axis": "at 81° to the line to its nearest atom, an H", "isotope": "14N", "quadrupole_coupling_size_MHz": 3.88, "highest_NQR_line_MHz": 3.21}, "N2": {"Vzz_1e21_V_per_m2": -8.48, "asymmetry": 0.28, "Vzz_axis": "at 74° to the line to its nearest atom, an H", "isotope": "14N", "quadrupole_coupling_size_MHz": 4.19, "highest_NQR_line_MHz": 3.43}, "N3": {"Vzz_1e21_V_per_m2": -7.51, "asymmetry": 0.04, "Vzz_axis": "at 57° to its shortest bond (to C)", "isotope": "14N", "quadrupole_coupling_size_MHz": 3.71, "highest_NQR_line_MHz": 2.83}}}, "structure": {"cell": {"a": 5.552, "b": 7.121, "c": 12.466}, "sites": [["C", "4a", 0.0335, 0.0402, 0.3589], ["C", "4a", 0.0602, 0.5478, 0.9523], ["C", "4a", 0.1213, 0.5899, 0.0571], ["C", "4a", 0.205, 0.0856, 0.9952], ["C", "4a", 0.2492, 0.9459, 0.3872], ["H", "4a", 0.0594, 0.6723, 0.6668], ["H", "4a", 0.0378, 0.1544, 0.0179], ["H", "4a", 0.0843, 0.0385, 0.7407], ["H", "4a", 0.1065, 0.0585, 0.1971], ["H", "4a", 0.1575, 0.6663, 0.2611], ["H", "4a", 0.1825, 0.5859, 0.8877], ["H", "4a", 0.2106, 0.3389, 0.5743], ["N", "4a", 0.022, 0.574, 0.2455], ["N", "4a", 0.1002, 0.1217, 0.8066], ["N", "4a", 0.1455, 0.9623, 0.5754]], "relaxed_in": "r²SCAN+rVV10", "starting_structure": "a measured one from the Crystallography Open Database"}, "ground_state": {"method": "r²SCAN+rVV10", "program": "dft", "energy_above_hull_meV_per_atom": 127, "magnetic_order": "none"}, "notes_on_the_results": {"notes": ["By Löwdin's projections, N1's p orbital along the axis of Vzz holds 1.70 electrons, and the two across it 1.28 each on average; N2's p orbital along the axis of Vzz holds 1.72 electrons, and the two across it 1.27 each on average; N3's p orbital along the axis of Vzz holds 1.57 electrons, and the two across it 1.19 each on average. These counts move charge from anions to cations, so they compare only between sites with like neighbours, and to about 0.03 electron. In our tests such counts followed large changes of a gradient, but not always those of about 10%.", "Where the asymmetry is near 1, Vzz's sign and axis say little."]}, "run_times": {"this_property": ["r²SCAN+rVV10 single point with electric field gradients (60 atoms, 80 k-points): 26 s on 16 vCPUs (Intel Xeon).", "r²SCAN+rVV10 single point (60 atoms, 80 k-points): 19 s on 16 vCPUs (AMD EPYC).", "Together these used 12 vCPU-minutes."]}}